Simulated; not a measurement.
{"material": "amorphous Ge₃₇In₁₂Te₅₁", "family": "selector and phase-change alloys", "design": {"base": "Te", "second": "In", "second_percent": 12, "third": "Ge", "third_percent": 37, "fourth": null, "fourth_percent": 0}, "nominal_atomic_percent": {"Ge": 37.0, "In": 12.0, "Te": 51.0}, "method": "One cell of this glass, which learned potentials quenched from the melt and DFT then relaxed. One cell's values scatter about the glass's. The melts were cooled under a load, which was chosen to bring six trial glasses near their measured densities. So fast a quench leaves more disorder than a real glass has, and the composition may really crystallise or unmix. VASP then calculated the cells in r²SCAN+rVV10 at one k-point, without spin. A cell counts as relaxed if no force is over 0.15 eV/Å. A learned potential proposes how the ions follow a strain or a field, and directions in which it slides are pinned. That can leave one cell's modulus a fifth too high. The moduli are Voigt's averages, an upper bound. Neighbours are counted within 0.4 Å of the sum of their covalent radii but not across four-membered rings, and their means are over the atoms. The mean bond length averages each kind of bond's median. The formation energy is from the elements' crystals and molecules, whose runs had their own cutoff and k-meshes, with no correction. The electrons' responses are plain r²SCAN's. The spectrum is of independent electrons on a finer mesh, with the empty bands raised by HSE06's shift. Tauc's line is fitted where α is 100,000 to 400,000 per cm. The index is at 1550 nm, from that spectrum alone. The index leaves out the defects' absorption, below the Tauc gap or under 0.25 eV in r²SCAN. A nearly gapless cell's index can be a fifth from the others'.", "check_against_measurements": {"summary": "Against measurements on chalcogenide films and glasses, this method's mean error, and its root-mean-square error in a change, were: density 3% low and 4% (32 cases, and 1 with no value); Young's modulus 14% low and 20% (32 cases); index 7% high and 11% (18 cases); dielectric constant κ 4% high and 24% (8 cases, and 2 with no value); Tauc gap 22% low and 29% (27 cases). Over amorphous materials of all sorts, they were 1% high and 2% for 50 bond lengths, and 1% high and 13% for 53 coordination numbers. Between like materials the Tauc gap did no better than predicting no change. There were too few cases to judge dielectric constant κ. No formation energy or thermal conductivity was compared.", "properties": {"density": {"bar": "met", "least_change_taken_as_resolved": "10%"}, "Young's modulus": {"bar": "missed, with an error in a change of 20%, against a bar of 13% and 44% for predicting no change", "least_change_taken_as_resolved": "22%"}, "refractive index": {"bar": "missed, with an error in a change of 11%, against a bar of 3.5% and 22% for predicting no change", "least_change_taken_as_resolved": "13%"}, "mean bond length": {"bar": "missed, with an error in a change of 2.7% among films, against a bar of 2% and 22% for predicting no change", "least_change_taken_as_resolved": "4%"}, "mean coordination number": {"bar": "missed, with an error in a change of 13% (15% among films), against a bar of 10% and 69% for predicting no change", "least_change_taken_as_resolved": "17%"}}, "failed": {"Tauc gap, between like materials": "an error in a change of 29%, against a bar of 9% and 24% for predicting no change"}}, "atoms_in_the_cell": {"Ge": 37, "In": 12, "Te": 51}, "density_g_per_cm3": 5.597, "youngs_modulus_gpa": 26.278, "mean_coordination": 2.96, "mean_bond_length_angstrom": 2.756, "formation_energy_ev_per_atom": -0.031, "bulk_modulus_gpa": 22.506, "shear_modulus_gpa": 10.065, "failures": [], "structure_from_the_learned_potential": {"cubic_cell_side_angstrom": 14.568, "positions_angstrom": {"Ge": [[6.268, 13.459, 7.989], [11.68, 2.888, 9.577], [3.13, 5.397, 11.472], [12.637, 7.278, 13.767], [7.34, 14.302, 3.505], [13.602, 8.58, 5.977], [9.947, 0.317, 0.37], [6.966, 11.991, 2.415], [3.967, 7.756, 11.293], [8.525, 2.025, 7.552], [9.825, 4.29, 12.434], [2.12, 12.689, 2.552], [10.127, 9.483, 6.072], [4.08, 9.885, 0.863], [11.228, 10.804, 13.863], [11.834, 7.349, 2.851], [7.156, 12.468, 13.048], [12.299, 14.275, 14.085], [7.785, 5.188, 2.846], [1.34, 0.718, 4.801], [5.499, 5.873, 4.07], [2.078, 12.221, 6.576], [4.54, 4.262, 13.12], [0.732, 6.978, 0.065], [4.985, 0.183, 4.198], [2.924, 8.345, 7.869], [4.929, 5.254, 0.88], [13.662, 6.429, 10.136], [4.996, 0.667, 6.603], [5.653, 9.677, 10.677], [9.295, 1.048, 2.624], [9.296, 9.328, 11.873], [9.571, 3.491, 2.979], [1.619, 6.826, 3.943], [5.697, 9.378, 5.537], [3.566, 0.959, 10.728], [4.119, 6.078, 7.627]], "In": [[12.179, 11.073, 9.368], [7.753, 8.959, 1.969], [13.51, 13.654, 11.427], [0.202, 2.528, 12.899], [8.308, 11.528, 8.51], [13.731, 3.311, 2.298], [2.067, 11.633, 10.591], [6.176, 1.131, 14.551], [5.339, 2.73, 9.6], [9.816, 6.583, 7.42], [0.215, 10.923, 14.406], [11.707, 1.49, 5.792]], "Te": [[10.642, 8.443, 0.576], [0.21, 12.905, 4.577], [2.408, 0.748, 7.199], [1.726, 8.774, 10.237], [6.906, 9.783, 13.295], [7.9, 8.678, 9.555], [3.082, 5.019, 5.381], [11.382, 4.326, 1.268], [12.671, 12.178, 1.225], [12.516, 8.398, 8.374], [0.622, 5.308, 12.483], [10.244, 3.848, 5.478], [5.885, 2.92, 2.075], [3.07, 1.477, 2.985], [3.634, 1.777, 13.3], [13.877, 6.129, 5.252], [6.462, 4.581, 11.408], [11.303, 6.53, 11.55], [11.51, 0.572, 8.418], [0.112, 12.366, 8.712], [5.999, 3.133, 6.844], [9.999, 11.923, 11.079], [4.207, 12.199, 4.275], [5.261, 13.075, 0.432], [1.443, 4.97, 1.797], [8.203, 14.27, 5.999], [4.513, 13.028, 10.498], [11.306, 14.352, 3.673], [11.924, 2.432, 12.167], [14.235, 2.731, 5.04], [8.507, 1.353, 13.051], [9.03, 12.363, 0.509], [12.14, 9.845, 4.173], [2.63, 4.289, 9.218], [9.34, 4.031, 9.704], [13.4, 4.371, 8.429], [1.594, 9.97, 2.062], [1.55, 12.893, 13.058], [0.897, 1.311, 10.473], [7.421, 0.573, 9.68], [1.532, 9.478, 5.886], [4.894, 8.346, 2.996], [6.627, 6.959, 6.295], [3.522, 7.71, 13.919], [7.914, 10.788, 5.222], [9.378, 7.146, 3.954], [10.87, 11.936, 7.046], [7.477, 6.096, 0.397], [4.621, 10.325, 7.965], [13.493, 9.459, 12.414], [14.413, 1.029, 0.704]]}}, "structure_relaxed_by_dft": {"cubic_cell_side_angstrom": 14.639, "positions_angstrom": {"Ge": [[6.331, 13.597, 7.928], [11.696, 2.927, 9.544], [3.114, 5.507, 11.695], [12.559, 7.261, 13.879], [7.346, 14.374, 3.427], [13.69, 8.677, 6.113], [10.019, 0.191, 0.303], [6.744, 12.076, 2.335], [4.121, 7.842, 11.51], [8.492, 2.02, 7.539], [9.803, 4.263, 12.349], [2.077, 12.793, 2.496], [10.2, 9.46, 6.31], [4.205, 9.943, 1.124], [11.294, 10.817, 13.826], [12.044, 7.534, 2.871], [7.274, 12.592, 13.048], [12.428, 14.273, 14.124], [7.904, 5.307, 2.926], [1.384, 0.8, 4.69], [5.451, 5.678, 4.268], [2.154, 12.432, 6.59], [4.619, 4.304, 13.218], [0.588, 6.955, 0.223], [5.015, 0.209, 4.195], [2.98, 8.337, 7.887], [5.031, 5.282, 0.928], [13.63, 6.607, 10.19], [4.982, 0.698, 6.609], [5.865, 9.758, 10.72], [9.378, 1.002, 2.54], [9.382, 9.625, 11.876], [9.612, 3.476, 2.829], [1.525, 6.864, 4.054], [6.151, 9.074, 5.679], [3.524, 0.962, 10.6], [4.109, 6.014, 7.797]], "In": [[12.249, 11.425, 9.928], [7.731, 8.976, 2.105], [13.629, 13.564, 11.58], [0.14, 2.567, 12.886], [8.161, 11.527, 8.678], [13.736, 3.327, 2.273], [2.066, 11.761, 10.441], [6.143, 1.038, 14.551], [5.264, 2.905, 9.596], [10.735, 6.235, 7.302], [0.275, 10.823, 14.421], [11.735, 1.356, 5.74]], "Te": [[10.646, 8.609, 0.59], [0.259, 13.003, 4.649], [2.414, 0.749, 7.149], [1.909, 8.884, 10.292], [7.001, 9.825, 13.271], [8.098, 8.672, 9.567], [2.861, 5.068, 5.637], [11.449, 4.472, 1.18], [12.789, 12.155, 1.148], [12.642, 8.702, 8.522], [0.552, 5.391, 12.602], [10.243, 3.69, 5.378], [6.009, 2.895, 2.007], [3.249, 1.677, 2.951], [3.671, 1.801, 13.229], [13.693, 6.246, 5.221], [6.452, 4.774, 11.399], [11.234, 6.56, 11.609], [11.603, 0.572, 8.436], [0.179, 12.477, 8.53], [5.994, 3.187, 6.814], [9.513, 12.268, 11.185], [4.233, 12.3, 4.132], [5.107, 13.089, 0.397], [1.429, 4.962, 1.911], [8.284, 14.316, 5.917], [4.55, 13.095, 10.391], [11.332, 14.287, 3.614], [11.916, 2.392, 12.119], [14.216, 2.704, 5.041], [8.518, 1.198, 13.058], [9.043, 12.337, 0.514], [12.165, 9.98, 4.344], [2.516, 4.35, 9.449], [9.353, 4.119, 9.575], [13.416, 4.498, 8.456], [1.643, 10.052, 2.127], [1.58, 12.822, 13.033], [0.787, 1.167, 10.533], [7.333, 0.69, 9.696], [1.553, 9.53, 5.968], [4.768, 8.281, 3.509], [6.826, 6.669, 6.461], [3.45, 7.889, 14.113], [8.025, 10.813, 5.265], [9.615, 7.172, 3.99], [10.752, 11.937, 7.408], [7.551, 6.18, 0.417], [4.853, 10.206, 7.708], [13.535, 9.377, 12.436], [14.478, 1.054, 0.644]]}}, "run_times": ["melt and quench on a learned NEP in LAMMPS, and an anneal on PET-MAD-S 1.6, 6 runs (100 atoms): 840 to 1,430 s each on 4 vCPUs (AMD EPYC, Intel Xeon).", "r²SCAN+rVV10 relaxation in VASP, 6 runs (100 atoms): 827 to 1,649 s each on 16 vCPUs (AMD EPYC, Intel Xeon).", "r²SCAN response to a field in VASP, with no result, 3 runs: 124 to 6,571 s each on 16 vCPUs (AMD EPYC).", "r²SCAN+rVV10 elastic constants in VASP, 6 runs (100 atoms): 951 to 2,027 s each on 16 vCPUs (AMD EPYC, Intel Xeon).", "HSE06 levels in VASP, 4 runs (100 atoms): 161 to 304 s each on 16 vCPUs (AMD EPYC, Intel Xeon).", "r²SCAN optical spectrum in VASP, 4 runs (100 atoms): 473 to 605 s each on 16 vCPUs (AMD EPYC).", "r²SCAN response to a field in VASP (100 atoms): 3,990 s on 16 vCPUs (AMD EPYC).", "r²SCAN+rVV10 force constants in VASP (100 atoms): 495 s on 16 vCPUs (Intel Xeon)."]}